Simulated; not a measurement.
{"formula": "YPt2Al3", "space_group": "C2/m", "property": "plasma frequency and Fermi velocity", "method": {"name": "r²SCAN", "program": "The DFT code and BoltzTraP2 26.3.1", "known_error": "In our tests on 28 metals, its plasma frequencies missed the measured ones by 13% in the median and were mostly too high, most of all in the magnets Fe and FeSn, at 1.7 and 2.6 times the measured."}, "notes": ["BoltzTraP2 interpolated the bands from 3988 irreducible k-points. The sums over the Fermi surface are at 300 K, without spin–orbit coupling. The plasma frequency is Drude's, unscreened. All electrons are taken to have one mean free path λ, which isn't calculated. Correlations that make electrons heavier are left out."], "structure": {"cell": {"a": 16.499, "b": 4.113, "c": 9.975, "beta": 107.15}, "sites": [["Y", "2a", 0, 0, 0], ["Y", "4i", 0.1563, 0, 0.7049], ["Pt", "4i", 0.1986, 0, 0.1286], ["Pt", "4i", 0.3606, 0, 0.5475], ["Pt", "4i", 0.4751, 0, 0.2206], ["Al", "2d", 0, 0.5, 0.5], ["Al", "4i", 0.0434, 0, 0.3529], ["Al", "4i", 0.2162, 0, 0.391], ["Al", "4i", 0.3285, 0, 0.0384], ["Al", "4i", 0.3709, 0, 0.7995]], "relaxed_in": "r²SCAN", "starting_structure": "a calculated one from the Alexandria database"}, "values": {"plasma_frequency_eV": 4.11, "rms_fermi_velocity_1e5_m_per_s": 5.25, "resistivity_times_mean_free_path_1e-16_ohm_m2": 16.2, "lowest_plasma_frequency_eV": 3.11, "highest_plasma_frequency_eV": 5.49, "resistivity_times_mean_free_path_along_best_axis_1e-16_ohm_m2": 9.63, "resistivity_times_mean_free_path_along_worst_axis_1e-16_ohm_m2": 26.1}, "ground_state": {"method": "r²SCAN", "program": "dft", "energy_above_hull_meV_per_atom": 34, "magnetic_order": "none"}, "notes_on_the_results": {"notes": ["The plasma frequency is 5.49 eV along b, 3.29 at 7° from [101] and 3.11 at 22° from [10−1], with a root mean square of 4.11. On their own k-mesh, these sums have 0.42 states per eV and atom at the Fermi level.", "The resistivity times λ is 9.63 × 10⁻¹⁶ Ω m² along b, 23.3 at 27° from the normal to the ab plane and 26.1 along [10−1], with a harmonic mean of 16.2.", "The remaining notes are on the crystal's structure and ground state.", "Another structure of this formula, one built by analogy with a form of YNi₂Al₃, in space group P6/mmm, lies 12 meV per atom below the crystal."]}, "run_times": {"this_property": ["r²SCAN single point with band energies, 14 runs (18 atoms, 144 k-points): from 16 s (bands at 82 k-points) to 48 s (bands at 551 k-points) on 16 vCPUs (AMD EPYC), summing to 8.3 min.", "BoltzTraP2, band interpolation and Boltzmann transport, 4 runs (18 atoms, 12 bands): from 3 s (82 irreducible k-points) to 15 s (1,527 irreducible k-points) on 4 vCPUs (AMD EPYC), summing to 28 s.", "BoltzTraP2, band interpolation and Boltzmann transport (18 atoms, 12 bands, 3,988 irreducible k-points): 31 s on 32 vCPUs (AMD EPYC).", "Together these used 2.5 vCPU-hours."]}}